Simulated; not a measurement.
{"formula": "CaBi2O(PO4)2", "space_group": "Pnma", "property": "orbital make-up of the electronic states", "method": {"name": "r²SCAN, with Löwdin's projections of the states", "program": "our DFT code", "known_error": "In our tests on 61 crystals, our DFT code and VASP agreed within 0.05 eV on a centre and 1 point on a share nine times in ten, but another choice of orbitals often changes a share by 10 to 60% of itself, and typically moves a centre by 0.1 eV, or by 0.3 for an early metal's d and 0.7 for a metal's p."}, "notes": ["Our DFT code projects the states on free atoms' orbitals, made orthogonal by Löwdin's method, and our own script averages over energy, so counts and shares are approximate.", "A shell's centre is the mean energy of the middle 80% of its filled states, over all its element's atoms, and its marks are the means around their 10% and 90% points. Its count includes its share of the bonds, so a formally empty shell has one too.", "What a shell has below the lowest energy that is counted, as in the 2s bands of N, O and F, is left out, so its count can be short.", "Energies are from the valence-band top, and states are counted down to −12 eV, or −17 for Bi 6s. A shell may have gaps between its marks, so its centre is a mean and needn't be a level. Weight in a distant band can pull a mark far out, and the centre too.", "The shares of the highest filled and the lowest empty state are means over any states that are degenerate with them. Those within 0.3 eV can differ, since a flatter band nearby can outweigh that state.", "The rest of the states lies in shells that aren't named, such as most elements' outer s, or in no orbital, as between the atoms. Most metals' empty p shells aren't projected on, so their neighbours' counts and shares take in part of that weight.", "The empty d shell of Ca is projected on for the shares, and not for the counts.", "The d shell of Ca is wide enough to take in part of the neighbours' states, so its weight in the filled states can be too high.", "These states are calculated without spin–orbit coupling, which would split Bi 6p.", "The remaining notes are on the crystal's structure and ground state.", "With spin–orbit coupling a gap in r²SCAN is usually too narrow, so it needn't be nearer the real one than the gap without."], "caution": "The crystal's structure or ground state is in some doubt; see the notes after the results.", "values": {"filled_shells": {"Bi 6s": {"electrons_per_atom": 1.8, "centre_eV": -8.23, "lower_mark_eV": -10.5, "upper_mark_eV": -0.8}, "Bi 6p": {"electrons_per_atom": 1.2, "centre_eV": -4.34, "lower_mark_eV": -7.1, "upper_mark_eV": -1.8}, "P 3p": {"electrons_per_atom": 1.0, "centre_eV": -5.44, "lower_mark_eV": -6.5, "upper_mark_eV": -3.2}, "O 2p": {"electrons_per_atom": 5.1, "centre_eV": -3.17, "lower_mark_eV": -6.6, "upper_mark_eV": -1.0}}, "shares_within_0.3_eV_of_the_valence_band_top_percent": {"O 2p": 80, "Bi 6s": 15, "Bi 6p": 2, "the rest": 2}, "shares_within_0.3_eV_of_the_conduction_band_bottom_percent": {"Bi 6p": 71, "O 2p": 15, "Ca 3d": 2, "P 3p": 1, "the rest": 10}, "shares_of_the_highest_filled_state_percent": {"O 2p": 84, "Bi 6s": 14, "the rest": 1}, "shares_of_the_lowest_empty_state_percent": {"Bi 6p": 72, "O 2p": 13, "Ca 3d": 2, "P 3p": 2, "Bi 6s": 1, "the rest": 11}}, "structure": {"cell": {"a": 15.967, "b": 7.074, "c": 7.006}, "sites": [["Ca", "4c", 0.2208, 0.25, 0.0738], ["Bi", "4a", 0, 0, 0], ["Bi", "4c", 0.1156, 0.25, 0.592], ["P", "4c", 0.3056, 0.25, 0.5775], ["P", "4c", 0.4167, 0.25, 0.0896], ["O", "4c", 0.0811, 0.25, 0.8887], ["O", "4c", 0.243, 0.25, 0.7483], ["O", "4c", 0.2497, 0.25, 0.3992], ["O", "4c", 0.4678, 0.25, 0.9061], ["O", "4c", 0.4807, 0.25, 0.2628], ["O", "8d", 0.1414, 0.5677, 0.0877], ["O", "8d", 0.141, 0.577, 0.6046]], "relaxed_in": "r²SCAN", "starting_structure": "a calculated one from the Materials Project"}, "ground_state": {"method": "r²SCAN", "program": "our DFT code", "energy_above_hull_meV_per_atom": 70, "magnetic_order": "none"}, "notes_on_the_results": {"notes": ["The remaining notes are on the crystal's structure and ground state.", "The ground state's band edges weren't searched for again with spin–orbit coupling, so its gap with that may be too wide.", "Without spin–orbit coupling, a wide gap in r²SCAN of an oxide of Bi is typically within about 10% of the measured edge of absorption."]}, "run_times": {"this_property": ["Our DFT code, r²SCAN single point with density of states, 2 runs (56 atoms, 48 k-points, 256-point k-mesh for the density of states): 2.1 to 4.4 min each on 16 vCPUs.", "Of these, the runs added for the analysis of the shells (methods run: r²SCAN) used 71 vCPU-minutes.", "Of these, the runs added for the analysis of the band edges (methods run: r²SCAN) used 34 vCPU-minutes.", "A calculation may also rest on runs that weren't added for it."]}}